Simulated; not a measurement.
{"formula": "KC3O3", "space_group": "Fddd", "property": "elastic stiffness", "method": {"name": "r²SCAN, from the stresses under strains of about 1% with the atoms relaxed, at 0 K", "program": "dft", "known_error": "In our tests of r²SCAN on semiconductors and insulators without moments, the bulk modulus was typically 6% from the measured one (167 crystals), and the shear modulus 4%, mostly too high (57)."}, "notes": ["The constants are the independent ones, in Voigt's notation, with x along a and y in the plane of a and b.", "The first three moduli are a polycrystal's, as Hill's means of Reuss's and Voigt's bounds, and they give the sound speeds and the Debye temperature. The hydrostatic bulk modulus is a single crystal's, in the limit of zero pressure. The minimum conductivity is Cahill's estimate of what vibrations alone would carry in the same solid fully disordered, at high temperature, and isn't the crystal's.", "An elastically stable crystal can still have unstable vibrations.", "The remaining notes are on the crystal's structure and ground state.", "The gap in r²SCAN is typically 20 to 30% too narrow, by our tests."], "caution": "Some of these results are doubtful; see the notes after them.", "structure": {"origin_choice": 2, "cell": {"a": 8.412, "b": 12.119, "c": 15.658}, "sites": [["K", "16f", 0.125, 0.2728, 0.125], ["C", "16g", 0.125, 0.125, 0.5305], ["C", "32h", 0.0267, 0.3699, 0.922], ["O", "16g", 0.125, 0.125, 0.4513], ["O", "32h", 0.0953, 0.3613, 0.2891]], "relaxed_in": "r²SCAN", "starting_structure": "a measured one from the Crystallography Open Database"}, "values": {"bulk_modulus_GPa": 21.1, "shear_modulus_GPa": 8.1, "young_modulus_GPa": 21.6, "poisson_ratio": 0.33, "elastically_stable": true, "elastic_constants_GPa": {"C11": 55.4, "C12": 14.0, "C13": 16.7, "C22": 20.2, "C23": 13.6, "C33": 47.7, "C44": 3.3, "C55": 10.8, "C66": 6.9}, "density_g_per_cm3": 2.05, "hydrostatic_bulk_modulus_GPa": 18.6, "bulk_modulus_bounds_GPa": [18.6, 23.5], "shear_modulus_bounds_GPa": [6.8, 9.5], "universal_anisotropy_index": 2.2, "bulk_over_shear_modulus": 2.59, "young_moduli_along_x_y_z_GPa": [44.3, 14.6, 37.4], "linear_compressibilities_along_x_y_z_per_TPa": [5.53, 40.7, 7.43], "longitudinal_sound_speed_km_per_s": 3.95, "transverse_sound_speed_km_per_s": 1.99, "mean_sound_speed_km_per_s": 2.23, "debye_temperature_K": 274, "minimum_lattice_thermal_conductivity_W_per_m_K": 0.75}, "ground_state": {"method": "r²SCAN", "program": "dft", "energy_above_hull_meV_per_atom": 264, "magnetic_order": "none"}, "notes_on_the_results": {"notes": ["The crystal is so anisotropic that its polycrystal's shear modulus, and what follows from that, is only a rough guide."]}, "run_times": {"this_property": ["r²SCAN relaxation in a fixed cell for the elastic constants, 7 runs (28 atoms, 48 k-points): from 8 s (2 steps) to 21 s (7 steps) on 16 vCPUs, summing to 1.9 min."]}}